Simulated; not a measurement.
{"formula": "NiV2S6", "space_group": "C2/m", "property": "one free layer's structure and bands, and the energy to peel it off the crystal", "method": {"name": "r²SCAN+rVV10", "program": "dft", "known_error": "In our tests its exfoliation energies lay within the wide scatter of measurements for three crystals and 35% under the one measurement for a fourth, and of gapless layers only graphene has been compared, whose work function it put 0.3 eV too low."}, "notes": ["The layer's values leave out spin–orbit coupling.", "The shortest contact between the crystal's layers is S–S.", "The layer was relaxed with about 14 Å of vacuum between its images, keeping its symmetry, and wasn't tested for distortions or unstable vibrations. Its cell is converged to about 0.3% by its stress, with any steps made between relaxations in fixed cells.", "The space group and the ground state are the bulk crystal's, as are the sizes of the errors in the later notes, though their warnings about the method hold for the layer too."], "caution": "Some of these results are doubtful; see the notes after them.", "values": {"exfoliation_energy_meV_per_Å2": 24.2, "exfoliation_energy_meV_per_atom": 71, "layer_band_gap_eV": 0.0, "layer_states_at_fermi_level_per_eV_per_atom": 0.22, "layer_band_overlap_eV": 0.62, "layer_work_function_eV": 5.82, "layer_magnetic_order": "none", "layer_thickness_between_outermost_nuclei_Å": 3.42, "layer_strain_when_freed_percent": {"least": -0.4, "greatest": -0.1}, "layer_spacing_in_the_crystal_Å": 5.79, "shortest_contact_between_layers_Å": 3.34}, "structure": {"free_layer": {"layer_group_in_its_standard_setting": "c2/m11", "cell": {"a": 3.083, "b": 8.705, "gamma": 100.2}, "columns": ["element", "x", "y", "height_Å"], "atoms": [["Ni", 0.0, 0.0, 0.0], ["V", 0.3522, 0.7043, -0.386], ["V", 0.6479, 0.2957, 0.386], ["S", 0.9214, 0.8429, -1.708], ["S", 0.1037, 0.2073, -1.25], ["S", 0.7584, 0.5168, -1.206], ["S", 0.2416, 0.4832, 1.206], ["S", 0.8963, 0.7927, 1.25], ["S", 0.0786, 0.1571, 1.708]], "relaxed_in": "r²SCAN+rVV10"}, "bulk_crystal": {"cell": {"a": 11.747, "b": 3.086, "c": 9.548, "beta": 117.4}, "sites": [["Ni", "2a", 0, 0, 0], ["V", "4i", 0.3234, 0, 0.7112], ["S", "4i", 0.0078, 0, 0.2325], ["S", "4i", 0.2081, 0, 0.1248], ["S", "4i", 0.3337, 0, 0.4582]], "relaxed_in": "r²SCAN+rVV10", "starting_structure": "a calculated one from the Alexandria database"}}, "ground_state": {"method": "r²SCAN+rVV10", "program": "dft", "energy_above_hull_meV_per_atom": 97, "magnetic_order": "none"}, "notes_on_the_results": {"notes": ["The layer's bands overlap only slightly, and the method makes gaps too narrow, so the real layer may have one."]}, "run_times": {"this_property": ["r²SCAN+rVV10 single point, 14 runs (9 atoms): from 10 s (126 k-points, cell with vacuum) to 31 s (1,512 k-points) on 16 vCPUs, summing to 5.1 min.", "r²SCAN+rVV10 relaxation in a fixed cell, 4 runs (9 atoms, 126 k-points, cell with vacuum): from 10 s to 18 s (both of those: 4 steps) on 16 vCPUs (AMD EPYC), summing to 57 s.", "r²SCAN+rVV10 single point with band energies, 3 runs (9 atoms, 126 k-points, cell with vacuum): from 9 s (bands at 35 k-points) to 13 s (bands at 164 k-points) on 16 vCPUs (AMD EPYC), summing to 31 s.", "Together these used 1.7 vCPU-hours."]}}